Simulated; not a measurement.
{"property": "capture of carriers at a defect's level", "host": "SiGe, ordered as zinc blende (the real alloy is random)", "formula": "SiGe", "space_group": "F-43m", "defect": "Mn on a site of Si", "symbol": "Mn_Si", "level": "(0/-1)", "series": ["Capture at the levels of Mn_Si in SiGe, ordered as zinc blende (the real alloy is random)", "Capture at the (0/-1) level of Mn_Si in SiGe, ordered as zinc blende (the real alloy is random), alone and with a neighbouring defect", "Capture at the (0/-1) level of defects on a site of Si in SiGe, ordered as zinc blende (the real alloy is random)", "Capture at the (0/-1) level of Mn on a group-IV site, in several hosts"], "method": "Every value is calculated by DFT, and not measured, in our plane-wave PAW DFT code. Each is under its method's name: the screened hybrid HSE06; DD-r²SCAN, which is r²SCAN with a share of 1/ε∞ = 0.081 of unscreened exact exchange; the middle-range hybrid HISS; or plain r²SCAN, whose gap is too narrow. The cell has 216 sites, on r²SCAN's lattice, with a shifted 2×2×2 k-mesh and smooth cutoffs centred on 360 eV (HSE06 and HISS) and 480 eV (DD-r²SCAN and r²SCAN). The defect's runs and the band edges take large frozen cores for Ge. Each charge's start came from a search of many sites, shapes and spins in r²SCAN and HSE06. HSE06 relaxed those starts. To find two states that a downhill path joins, one charge's structure is then given the other charge and relaxed. Each method relaxed both states at those spins, and followed each along the line through the minima, with closed shells kept unpolarised. Lower electronic states were searched for at both minima's structures, and not at the other points. The points take a looser SCF tolerance than the default, which moved a test's energy by under 0.2 meV. Where the carrier leaves its orbital on the defect, the difference of the two curves is extended as a straight line. Levels have Kumagai and Oba's correction (Phys. Rev. B 89, 195205), and count from that method's own band edges. Cross-sections follow Alkauskas, Yan and Van de Walle (Phys. Rev. B 90, 075202), on each method's anharmonic curves. All take HSE06's electron–phonon coupling with the bands within 26 meV of the edge, uncorrected for the cell's charge, and a point charge's Sommerfeld factor at HSE06's harmonic mean mass. That analysis is by our own code. There is no spin–orbit coupling, dispersion term, vibrational entropy or narrowing of the gap by vibrations.", "lab_check": {"result": "This kind missed most of the marks that were set before it was compared with measurements. Only its levels passed. The figures are HSE06's, mostly for Si, Ge and GaN, and no gate oxide or silicon nitride was checked.", "levels": "Passed in HSE06 and DD-r²SCAN, and missed in the other two. 55 of 57 were found, and missed by 0.13 eV on average (10% of the gap), and by up to 0.67. DD-r²SCAN's missed by 0.13, HISS's by 0.18 and r²SCAN's by 0.28. Differences within a host missed by 0.14 eV, which is 90% of their mean size, though those over 0.2 eV had the right sign in 93% of pairs. The only three in oxides (Ga₂O₃ and ZnO) were all about 0.4 eV too shallow (34 to 71% of their depth). HSE06's gaps of GaN and AlN are 8% too narrow, and the other hybrids' 5 to 16% too wide. Oxides' gaps may be further off.", "relaxation_energies": "Missed. 20 were too large by 0.17 eV on average (53% of the measured mean), as an offset and not a factor, and the other hybrids' were larger still. In GaN about 0.07 eV of that comes from how the measured ones are defined. Changes within a host were good to 28%, and those over 0.1 eV had the right sign in 96% of pairs. Ten phonon energies were 37% too low, largely as they leave out the ions beyond the cell.", "light": "Missed. All 16 energies were too low, by 0.45 eV on average (17%; DD-r²SCAN's missed by 12% and HISS's by 11%) and by up to 1.3 in ZnO, though changes over 0.2 eV within a host all had the right sign. Ten widths in GaN were within 11% on average, but their order was unreliable.", "cross_sections": "Missed badly. 30 of 44 got a value. The 16 that release under three times their relaxation energy were off by a median factor of 10, and by up to 10⁵. The other 14 were off by a median factor of about 6,000, and by up to 10¹⁰ or more, nearly all too low, as were all 7 at attractive centres.", "barriers": "Missed. The cross-sections' own had a value for only 11, which missed by 0.02 eV on average, or as much as their size. Of the 16 classical barriers on the curves, 8 were under 0.1 eV, and the rest were 0.12 to 2.3 eV. So a high barrier or a small cross-section here doesn't show that the real capture is slow."}, "known_error": "A random sample, of 69 levels of 25 defects, was repeated in HSE06 in a cell about twice as large, at one k-point. In gaps over 2 eV the levels moved by 0.3% of the gap on average, the relaxation energies by 1.5% of their mean and the barriers by 5% of theirs. In narrower gaps those were 1.3%, 7% and 27%, the last mostly in a few cases. Cross-sections typically moved under twofold, but at worst by over 10⁵ (in Ge). By the later, fuller set of those repeats, about one in nine distances between the minima, and one in seven Huang–Rhys factors, moved by 10% or more. Searching 26 crossings in all coordinates changed their barriers by about 20% of their mean, and lowered 5 by over 0.1 eV. In a small cell, VASP's HSE06 repeated 172 sums of the two relaxation energies to 0.3% of their mean in the wider gaps, and to 0.5% in the narrower. In one more it ended in another electronic state, and was 55% higher. A barrier that rests on an extended curve is rough. Searching 47 defects again, with three times the random moves, found a state that was over 0.1 eV lower at 5 of their 154 stable charges (3%), all in oxides.", "definitions": "Q is the mass-weighted distance along the straight line from the higher charge's minimum (x = 0) to the lower's (x = 1). A charge's relaxation energy is its energy at the other's structure above its own minimum. Its phonon energy is from the cell's curvature along Q about that minimum, and its Huang–Rhys factor counts the phonons in its relaxation. A barrier on the curves is the least classical energy at which the two states meet, with the carrier at its band's edge. Tunnelling or a crossing off the line can make a real activation energy far lower, and a repulsive centre's field adds to it. Marcus's is (released − λ)²/4λ, for the mean relaxation energy λ, where the two are within twofold. A capture is inverted if it releases more than the final charge's relaxation energy. Light's energies are vertical ones, between the level and that band's edge. They're given where they lie in the gap and both charges keep the carrier on the defect, and don't show that it glows. A width is at half height, for a Gaussian. It takes one vibration along the line for all those in the cell, and so is narrower than they would give wherever soft and stiff ones both take part. A cross-section is for direct capture by many phonons alone, into one final structure, and is the coefficient over √(3kT/m), with the density-of-states mass. It leaves out capture through excited or hydrogen-like states, other vibrations, Auger capture and light, so a real one can be far larger. The carrier is taken to be in its band, though many oxides trap holes by themselves. A host's atom between the sites, with an empty site beside it, has sometimes just swung aside by about 1 Å, with its bonds whole. A small v is a vacancy.", "notes_with_values_in_HSE06_unless_they_name_another_method": ["Some of these results are doubtful; see the notes after them."], "band_gap_eV": {"HSE06": 1.09, "DD-r²SCAN": 1.1, "HISS": 1.35, "r²SCAN": 0.77}, "level_above_valence_band_eV": {"HSE06": 0.38, "DD-r²SCAN": 0.41, "HISS": 0.48, "r²SCAN": 0.33}, "distance_between_the_minima_u½Å": {"HSE06": 1.93, "DD-r²SCAN": 1.81, "HISS": 2.71, "r²SCAN": 1.75}, "longest_move_of_an_atom_Å": {"HSE06": 0.08, "DD-r²SCAN": 0.07, "HISS": 0.14, "r²SCAN": 0.07}, "states": [{"charge": 0, "net_spin_μB": 3, "structure_in_HSE06": "One Mn lies on a 4-fold site of Si, with 4 Ge at 2.49 Å.", "relaxation_energy_eV": {"HSE06": 0.07, "DD-r²SCAN": 0.07, "HISS": 0.11, "r²SCAN": 0.04}, "phonon_energy_meV": {"HSE06": 14, "DD-r²SCAN": 14, "HISS": 16, "r²SCAN": 9}, "Huang_Rhys_factor": {"HSE06": 5.5, "DD-r²SCAN": 4.8, "HISS": 6.8, "r²SCAN": 4.6}}, {"charge": -1, "net_spin_μB": 4, "structure_in_HSE06": "One Mn lies on a 4-fold site of Si, with 4 Ge at 2.47 Å.", "relaxation_energy_eV": {"HSE06": 0.08, "DD-r²SCAN": 0.08, "HISS": 0.11, "r²SCAN": 0.06}, "phonon_energy_meV": {"HSE06": 14, "DD-r²SCAN": 14, "HISS": 17, "r²SCAN": 13}, "Huang_Rhys_factor": {"HSE06": 6.1, "DD-r²SCAN": 5.4, "HISS": 6.7, "r²SCAN": 4.4}}], "electron_capture": {"reaction": "Mn_Si(0) + e⁻ → Mn_Si(-1)", "centre": "neutral", "energy_released_eV": {"HSE06": 0.71, "DD-r²SCAN": 0.69, "HISS": 0.87, "r²SCAN": 0.44}, "barrier_rests_on_an_extended_curve_in": "HSE06, DD-r²SCAN, HISS and r²SCAN", "barrier_on_the_curves_eV": {"HSE06": 1.28, "DD-r²SCAN": 1.34, "HISS": 2.02, "r²SCAN": 0.63}, "Marcus's_barrier_eV": {"HSE06": 1.27, "DD-r²SCAN": 1.36, "HISS": 1.29, "r²SCAN": 0.76}, "emitted_light_eV": {"HSE06": 0.63, "DD-r²SCAN": 0.62, "HISS": 0.76, "r²SCAN": 0.38}, "its_width_at_0_K_eV": {"HSE06": 0.08, "DD-r²SCAN": 0.08, "r²SCAN": 0.07}, "absorbed_light_that_frees_the_carrier_eV": {"HSE06": 0.78, "DD-r²SCAN": 0.76, "HISS": 0.98, "r²SCAN": 0.48}, "doubts_on_the_cross_section": "In HSE06 the capture releases over three times its relaxation energy, where one vibration gives far too little, and other routes usually take over. The coupling is that of one of several orbitals of nearly the same energy, so the carrier's own may differ.", "direct_multiphonon_cross_section_at_300_K_cm²": {"HSE06": "under 1e-24", "DD-r²SCAN": "under 1e-24", "HISS": "under 1e-24", "r²SCAN": 7.1e-23}, "in_HSE06": {"coupling_eV_per_u½Å": 0.0041, "coupling_taken_at": "Mn_Si(-1)", "Sommerfeld_factor_at_300_K": 1.0}}, "hole_capture": {"reaction": "Mn_Si(-1) + h⁺ → Mn_Si(0)", "centre": "attractive", "energy_released_eV": {"HSE06": 0.38, "DD-r²SCAN": 0.41, "HISS": 0.48, "r²SCAN": 0.33}, "barrier_rests_on_an_extended_curve_in": "HSE06, HISS and r²SCAN", "barrier_on_the_curves_eV": {"HSE06": "0.3 to 0.5, by where the extension begins", "DD-r²SCAN": "not found, as the level stops moving", "HISS": 0.69, "r²SCAN": 1.0}, "Marcus's_barrier_eV": {"HSE06": 0.29, "DD-r²SCAN": 0.4, "HISS": 0.3, "r²SCAN": 0.4}, "emitted_light_eV": {"HSE06": 0.31, "DD-r²SCAN": 0.34, "HISS": 0.37, "r²SCAN": 0.29}, "its_width_at_0_K_eV": {"HSE06": 0.06, "DD-r²SCAN": 0.06, "HISS": 0.07, "r²SCAN": 0.05}, "absorbed_light_that_frees_the_carrier_eV": {"HSE06": 0.46, "DD-r²SCAN": 0.48, "HISS": 0.59, "r²SCAN": 0.39}, "doubts_on_the_cross_section": "The coupling is that of one of several orbitals of nearly the same energy, so the carrier's own may differ. An attractive centre often captures much faster through its hydrogen-like states.", "direct_multiphonon_cross_section_at_300_K_cm²": {"HISS": 1.7e-20, "r²SCAN": 3e-22}, "in_HSE06": {"coupling_eV_per_u½Å": 0.017, "coupling_taken_at": "Mn_Si(0)", "Sommerfeld_factor_at_300_K": 5.4}}, "agreement_between_methods": {"the_level_lies": {"in the gap's lower half": "HSE06, DD-r²SCAN, HISS and r²SCAN"}, "the_lower_barrier_on_the_curves_is": {"the hole's": "HISS", "the electron's": "r²SCAN"}, "the_electron's_capture_is": {"inverted": "HSE06, DD-r²SCAN, HISS and r²SCAN"}, "the_hole's_capture_is": {"inverted": "HSE06, DD-r²SCAN, HISS and r²SCAN"}, "range_of_λ_among_the_hybrids_as_percent_of_its_mean": 47}, "atoms_in_HSE06": {"orbital_that_takes_the_carrier": "By Löwdin's projections at x = 0.5 and one k-point, which can make like atoms differ, it has 19% on Ge1 (mostly p), 12% on Ge2 (mostly p), 8% on Ge4 (mostly p) and 7% on Mn1 (mostly d), and 14% on the half of the atoms that is furthest from the defect.", "bonds_and_near_distances_that_change_most_Å_from_0_to_-1": ["Ge4–Mn1 2.494 → 2.474", "Ge3–Mn1 2.493 → 2.474", "Ge1–Mn1 2.492 → 2.473", "Ge1–Si1 2.410 → 2.391", "Ge4–Si2 2.409 → 2.391", "Ge3–Si3 2.377 → 2.358"], "columns": "atom | place at x = 0, in Å from the defect's middle | move to x = 1, in Å | moments at x = 0 and 1, in μB", "nearest_atoms": ["Mn1 | 0.00 0.00 0.00 | 0.00 0.00 0.00 | 4.08 4.22", "Ge1 | 1.41 -1.41 1.50 | 0.05 0.04 -0.04 | -0.11 -0.03", "Ge2 | -1.41 -1.40 -1.50 | -0.05 0.04 0.04 | -0.11 -0.03", "Ge3 | 1.41 1.41 -1.50 | 0.05 -0.05 0.04 | -0.11 -0.03", "Ge4 | -1.41 1.41 1.50 | -0.05 -0.05 -0.04 | -0.11 -0.03", "Si1 | 2.75 -2.75 0.01 | 0.03 -0.01 0.01 | -0.02 0.00", "Si2 | -2.75 2.75 0.01 | -0.03 0.00 0.01 | -0.02 0.00", "Si3 | 2.79 0.00 -2.82 | 0.03 0.01 -0.01 | -0.01 0.01"]}, "curves_in_HSE06": {"columns": "x | Q in u½Å | the cell's energy in eV above its own minimum, of Mn_Si(0) | of Mn_Si(-1). Brackets mark a point that the curve leaves out, as one charge's electrons are changing their state there or before it, and a dash one that wasn't obtained.", "points": ["-5.33 | -10.30 | 2.598 | –", "-3.94 | -7.62 | 1.403 | –", "-2.62 | -5.07 | 0.609 | –", "-1.32 | -2.56 | 0.150 | (0.249)", "0.00 | 0.00 | 0.000 | 0.083", "0.25 | 0.48 | 0.005 | 0.047", "0.50 | 0.97 | 0.020 | 0.021", "0.75 | 1.45 | 0.044 | 0.005", "1.00 | 1.93 | 0.074 | 0.000", "2.28 | 4.42 | (0.236) | 0.139", "3.68 | 7.11 | – | 0.596", "5.11 | 9.89 | – | 1.397", "6.64 | 12.84 | – | 2.598"]}, "host_crystal": {"primitive_cell_Å": ["2.7734 -2.7734 0.0000", "-2.7734 0.0000 -2.7734", "2.7734 2.7734 0.0000"], "supercell_matrix": [[3, 6, 3], [3, 0, 3], [3, 0, -3]], "nearest_image_Å": 16.6, "means_over_directions_in_HSE06": {"optical_permittivity": 12.37, "static_permittivity": 12.4}, "masses_of_one_band_and_valley_in_HSE06": {"electron": {"density_of_states": 0.33, "harmonic_mean": 0.26}, "hole": {"density_of_states": 0.46, "harmonic_mean": 0.16}}}, "notes_on_the_results": {"notes_with_values_in_HSE06_unless_they_name_another_method": ["Mn_Si(0) has opposed moments, and may be a broken-symmetry stand-in for its true spin state.", "In DD-r²SCAN the level stops moving along the line before it reaches the valence band. An excited state, which an extended curve may follow, or other motions could still take it there, so this doesn't show that holes are captured slowly.", "In HISS the carrier changes its orbital on the defect between the minima. The curves keep to one orbital, so barriers beyond that change are less sure."]}, "run_times": ["HSE06 relaxation and search for lower electronic states in our DFT code, 3 runs (216 atoms): 47 to 74 s each on one H200.", "HSE06 in our DFT code: both charges' relaxations, the points of both curves, and the searches for lower electronic states (216 atoms): 442 s on one H200.", "HSE06 relaxation of the perfect supercell, and band edges in the primitive cell, in our DFT code (216 atoms): 20 s on one H200.", "HSE06 electron–phonon couplings with the band edges in our DFT code (216 atoms): 382 s on one H200.", "DD-r²SCAN in our DFT code: both charges' relaxations, the points of both curves, and the searches for lower electronic states (216 atoms): 776 s on one H200.", "DD-r²SCAN relaxation of the perfect supercell, and band edges in the primitive cell, in our DFT code (216 atoms): 28 s on one H100.", "HISS in our DFT code: both charges' relaxations, the points of both curves, and the searches for lower electronic states (216 atoms): 834 s on one H200.", "HISS relaxation of the perfect supercell, and band edges in the primitive cell, in our DFT code (216 atoms): 24 s on one H200.", "r²SCAN in our DFT code: both charges' relaxations, the points of both curves, and the searches for lower electronic states (216 atoms): 5,242 s on 32 vCPUs (AMD EPYC).", "r²SCAN relaxation of the perfect supercell, and band edges in the primitive cell, in our DFT code (216 atoms): 160 s on 32 vCPUs (Intel Xeon)."]}